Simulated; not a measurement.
{"formula": "Ba3Ir2Zn", "space_group": "P2_1/c", "property": "relaxed structure and formation energy", "method": {"name": "r²SCAN", "program": "our DFT code", "known_error": "On alloys and other crystals with few anions or none in our tests, it missed measured formation enthalpies by 0.05 eV per atom and volumes by 1.5% on average. Its competing phases and elements may have used any of our builds. Put on one zero, their energies agreed within 0.13 meV per atom in nine of ten, but about one magnetic run in fifty ended in another state."}, "notes": ["A learned potential took the relaxation's first steps, and DFT finished it. No distortion of lower symmetry was looked for, except any that an order of spins or orbitals brings, so the crystal may be unstable against one.", "The values with spin–orbit coupling rest on a further run, with no atom moved. All the others leave it out. In our tests on six compounds, our DFT code and VASP differed by 0.01 eV per atom on average in the coupling's effect on the formation energy.", "The hull is built from a list of measured and predicted phases of these elements, in the same method. Most of those were relaxed by a learned potential and then loosely by DFT, which in a few left the potential's cell as it was.", "In our tests the cohesive energies of 22 transition metals missed by 0.4 eV per atom on average, and a compound carries its elements' errors in proportion.", "The states at the Fermi level are averaged over about 0.1 eV.", "A label such as Ba1 counts that element's sites, in the structure's order.", "The formation energy is relative to bcc Ba, fcc Ir and hcp Zn.", "Our list of phases has no other structure of this formula, so none was compared."], "values": {"formation_energy_eV_per_atom": -0.275, "energy_above_hull_meV_per_atom": 47, "cohesive_energy_eV_per_atom": 3.91, "band_gap_eV": 0.0, "states_at_fermi_level_per_eV_per_atom": 0.42, "unenhanced_sommerfeld_coefficient_mJ_per_K2_per_mol_of_atoms": 0.99, "density_g_per_cm3": 7.6, "volume_Å3_per_atom": 31.38, "magnetic_order": "none", "formation_energy_with_spin_orbit_eV_per_atom": -0.256, "band_gap_with_spin_orbit_eV": 0.0, "states_at_fermi_level_with_spin_orbit_per_eV_per_atom": 0.42, "dimensions_of_bonding": 3, "is_polar": false, "nearest_neighbours_Å": {"Ir–Zn": 2.47, "Ba–Ir": 2.98}, "neighbours": {"Ba1": "4 Ir at 2.98 to 3.62 Å, 3 Zn (1 at 3.59, 1 at 3.61 and 1 at 3.76 Å) and 4 Ba at 4.01 to 4.14 Å", "Ba2": "5 Ir at 3.10 to 3.66 Å, 2 Zn at 3.41 and 3.57 Å and 7 Ba at 3.76 to 4.14 Å", "Ba3": "3 Ir (1 at 3.03, 1 at 3.18 and 1 at 3.20 Å), 3 Zn (1 at 3.47, 1 at 3.59 and 1 at 3.89 Å) and 3 Ba (1 at 3.74, 1 at 3.86 and 1 at 3.99 Å)", "Ir1": "1 Zn at 2.48 Å, 1 Ir at 2.55 Å (Zn–Ir–Ir 122°) and 6 Ba at 3.10 to 3.62 Å", "Ir2": "1 Zn at 2.47 Å, 1 Ir at 2.55 Å (Zn–Ir–Ir 152°) and 6 Ba at 2.98 to 3.66 Å", "Zn": "2 Ir at 2.47 and 2.48 Å (167° apart) and 8 Ba at 3.41 to 3.89 Å"}, "lowest_mixture_of_other_formulas": [{"formula": "Ba2IrZn", "space_group": "R3m", "share_of_atoms": 0.667, "formation_energy_eV_per_atom": -0.323, "structure_is_from": "OQMD"}, {"formula": "Ba8Ir7", "space_group": "P-6m2", "share_of_atoms": 0.278, "formation_energy_eV_per_atom": -0.312, "structure_is_from": "our own calculations"}, {"formula": "BaIr2", "space_group": "P4_332", "share_of_atoms": 0.056, "formation_energy_eV_per_atom": -0.362, "structure_is_by_analogy": true}], "energy_above_that_mixture_meV_per_atom": 47}, "structure": {"cell": {"a": 6.467, "b": 12.219, "c": 10.033, "beta": 108.18}, "sites": [["Ba", "4e", 0.1801, 0.2289, 0.3433], ["Ba", "4e", 0.2163, 0.5892, 0.9681], ["Ba", "4e", 0.2891, 0.5393, 0.5922], ["Ir", "4e", 0.2099, 0.5161, 0.2625], ["Ir", "4e", 0.3708, 0.1409, 0.6594], ["Zn", "4e", 0.3959, 0.6954, 0.3174]], "relaxed_in": "r²SCAN", "before_relaxation": {"source": "a calculated one from the Alexandria database", "space_group": "P2_1/c", "cell": {"a": 6.549, "b": 12.243, "c": 10.237, "beta": 108.33}, "sites": [["Ba", "4e", 0.1737, 0.2282, 0.3413], ["Ba", "4e", 0.2195, 0.5907, 0.969], ["Ba", "4e", 0.2898, 0.5409, 0.5929], ["Ir", "4e", 0.2076, 0.5148, 0.2637], ["Ir", "4e", 0.3662, 0.1383, 0.6548], ["Zn", "4e", 0.4009, 0.6951, 0.3186]]}}, "notes_on_the_results": {"notes": ["No lower state came from starting with parallel or opposed spins."]}, "run_times": {"relaxation_and_ground_state": ["The learned potential PET-MAD, first guess at the structure, which DFT may not use (24 atoms): 9 s on 4 vCPUs (AMD EPYC).", "Our DFT code, r²SCAN single point (24 atoms, 12 k-points, spin-polarised): 84 s on 4 vCPUs (Intel Xeon).", "Our DFT code, r²SCAN single point, 13 runs: from 8 s (24 atoms, 48 k-points, light settings) to 85 s (24 atoms, 48 k-points, spin-polarised, light settings) on 16 vCPUs, summing to 10 min.", "Our DFT code, r²SCAN relaxation (24 atoms, 60 k-points, 6 steps): 63 s on 16 vCPUs (Intel Xeon).", "Our DFT code, r²SCAN single point with band energies (24 atoms, 72 k-points, bands at 124 k-points): 41 s on 16 vCPUs (AMD EPYC).", "Our DFT code, r²SCAN single point with density of states (24 atoms, 45 k-points, 360-point k-mesh for the density of states): 1.7 min on 16 vCPUs (Intel Xeon).", "Our DFT code, r²SCAN+SOC single point with density of states (24 atoms, 45 k-points, 360-point k-mesh for the density of states): 22 min on 16 vCPUs (AMD EPYC).", "Together these used 9.8 vCPU-hours."]}}